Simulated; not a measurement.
{"formula": "FeNi3", "space_group": "Pm-3m", "property": "relaxed structure and ground state", "method": {"name": "HSEsol", "program": "dft", "in_general": "The crystal is relaxed with density functional theory in a plane-wave PAW code, using HSEsol, a hybrid of PBEsol with a quarter of exact exchange at short range, with spin. DFT starts from a learned potential's guess (PET-MAD or PET-OMat) where that lies near the starting structure, and from the starting structure too where the guess goes far. A few collinear magnetic orders are tried wherever a moment survives, and the relaxation keeps the starting symmetry unless such an order lowers it. All this is at 0 K, for perfectly ordered crystals, without zero-point energy, spin–orbit coupling, a Hubbard U or long-range dispersion forces. Here r²SCAN relaxes each crystal first and searches its magnetic orders. HSEsol then relaxes it again on a coarser k-mesh, and its energy is corrected to the usual mesh by the change that r²SCAN shows between the two. In HSE06, where we tested it, that leaves an error of about 2 meV per atom in an insulator, and up to 20 in a metal. Where both functionals give a crystal no moments and a gap of over 0.15 eV, and r²SCAN shows that the coarser mesh displaces its structure, that is corrected in the same way.", "caveats": ["Elemental Ni's magnetic order and energy are in doubt, since its d orbitals have several states. In our tests in HSE06, a ferromagnet of lower symmetry lay 0.05 eV per atom below the cubic one that was compared.", "In a magnetic alloy or element, HSEsol has several states of the d orbitals, and one of lower symmetry may lie below this one. In our tests in HSE06 one did in four of eight such metals, by 0.04 to 0.21 eV per atom. Opposed spins can themselves lower the symmetry and reach such a state, so the difference between the two orders may be off by as much.", "HSEsol keeps HSE06's screening length, which HSE06's authors chose partly by its agreement with 13 solids' measured band gaps."]}, "notes": ["In a magnetic alloy or element, HSEsol has several states of the d orbitals, and one of lower symmetry may lie below this one. In our tests in HSE06 one did in four of eight such metals, by 0.04 to 0.21 eV per atom. Opposed spins can themselves lower the symmetry and reach such a state, so the difference between the two orders may be off by as much.", "HSEsol began from r²SCAN's result, and ran on a coarser k-mesh. Its energy is corrected to the usual mesh by the change that r²SCAN shows between the two, which in a metal leaves it uncertain by 5 to 20 meV per atom.", "Elemental Ni's magnetic order and energy are in doubt, since its d orbitals have several states. In our tests in HSE06, a ferromagnet of lower symmetry lay 0.05 eV per atom below the cubic one that was compared."], "structure": {"cell": {"a": 3.514}, "sites": [["Fe", "1a", 0, 0, 0], ["Ni", "3c", 0, 0.5, 0.5]], "relaxed_in": "HSEsol", "starting_structure": "a measured one from the Crystallography Open Database", "before_relaxation": {"space_group": "Pm-3m", "cell": {"a": 3.545}, "sites": [["Fe", "1a", 0, 0, 0], ["Ni", "3c", 0, 0.5, 0.5]]}}, "values": {"volume_Å3_per_atom": 10.85, "density_g_per_cm3": 8.88, "formation_energy_eV_per_atom": -0.244, "band_gap_eV": 0.0, "magnetic_order": "ferromagnetic", "net_spin_moment_μB_per_formula_unit": 6.03, "largest_atomic_spin_moment_μB": 3.52}, "measured": ["Measured at an unlisted temperature: a = 3.545 Å (Ahmed and Bevan, Mineralogical Magazine, 1981; COD 9013941). The relaxed volume is 2.6% smaller."], "notes_on_the_results": {"notes": ["Relaxed FeNi₃: space group Pm-3m, 4 atoms in the primitive cell, 10.85 Å³ per atom, 8.88 g/cm³", "Neighbours: Fe has 12 Ni at 2.48 Å [cuboctahedron]. Ni has 4 Fe at 2.48 Å and 8 Ni at 2.48 Å [cuboctahedron]. The shortest Fe–Fe distance is 3.51 Å.", "Formation energy: −0.244 eV per atom, from ferromagnetic bcc Fe (space group Im-3m) and ferromagnetic fcc Ni (space group Fm-3m).", "Magnetism: ferromagnetic, with a net moment of 6.03 μB per formula unit (μ₀M = 1.620 T). The moments within atomic spheres, whose radii are about 0.4 of each atom's shortest bond and so grow with it, are Fe 3.52, Ni 0.98 μB. r²SCAN searched the magnetic orders from seven collinear starts, and its best with opposed spins was then relaxed in HSEsol too. In HSEsol that lies 182 meV per Fe or Ni atom above parallel spins, give or take 20 on these k-meshes. In r²SCAN itself, the best order with opposed spins lies 111 meV per Fe or Ni atom above parallel spins.", "r²SCAN had relaxed the crystal to 10.85 Å³ per atom.", "Band gap (HSEsol): none, so it is a metal."]}, "run_times": {"this_calculation": ["r²SCAN single point, 15 runs: from 4 s (4 atoms, 256 k-points, spin-polarised) to 72 s (16 atoms, 256 k-points, spin-polarised, light settings) on 4 vCPUs, summing to 6.0 min.", "r²SCAN relaxation (4 atoms, 864 k-points, spin-polarised, 4 steps): 40 s on 4 vCPUs (Intel Xeon).", "r²SCAN relaxation, 3 runs (spin-polarised): from 34 s to 50 s (both of those: 8 atoms, 432 k-points, 5 steps) on 16 vCPUs (Intel Xeon), summing to 2.0 min.", "HSEsol single point, 2 runs (4 atoms, 864 k-points, spin-polarised): 88 s to 1.9 min each on 16 vCPUs.", "HSEsol single point, 2 runs (8 atoms, 432 k-points, spin-polarised): 10 to 13 min each on 32 vCPUs (Intel Xeon).", "HSEsol relaxation (4 atoms, 864 k-points, spin-polarised, 3 steps): 5.0 min on 16 vCPUs (Intel Xeon).", "HSEsol relaxation (8 atoms, 432 k-points, spin-polarised, 5 steps): 12 min on 32 vCPUs (Intel Xeon).", "Together these used 22 vCPU-hours."]}}